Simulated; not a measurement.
{"formula": "Sc3Cu4Si4", "space_group": "Immm", "property": "plasma frequency and Fermi velocity", "method": {"name": "r²SCAN", "program": "The DFT code and BoltzTraP2 26.3.1", "known_error": "In our tests on 28 metals, its plasma frequencies missed the measured ones by 13% in the median and were mostly too high, most of all in the magnets Fe and FeSn, at 1.7 and 2.6 times the measured."}, "notes": ["BoltzTraP2 interpolated the bands from 206 irreducible k-points. The sums over the Fermi surface are at 300 K, without spin–orbit coupling. The plasma frequency is Drude's, unscreened. All electrons are taken to have one mean free path λ, which isn't calculated. Correlations that make electrons heavier are left out.", "The remaining notes are on the crystal's structure and ground state.", "A crystal with this formula and space group has been made, but this one began from another, predicted structure, and needn't have the same arrangement of atoms."], "structure": {"cell": {"a": 3.687, "b": 3.9, "c": 23.657}, "sites": [["Sc", "2a", 0, 0, 0], ["Sc", "4j", 0.5, 0, 0.3521], ["Cu", "4i", 0, 0, 0.2523], ["Cu", "4j", 0.5, 0, 0.0952], ["Si", "4i", 0, 0, 0.4511], ["Si", "4j", 0.5, 0, 0.1902]], "relaxed_in": "r²SCAN", "starting_structure": "a calculated one from the Alexandria database"}, "values": {"plasma_frequency_eV": 3.51, "rms_fermi_velocity_1e5_m_per_s": 4.35, "resistivity_times_mean_free_path_1e-16_ohm_m2": 18.7, "lowest_plasma_frequency_eV": 2.01, "highest_plasma_frequency_eV": 4.38, "resistivity_times_mean_free_path_along_best_axis_1e-16_ohm_m2": 11.7, "resistivity_times_mean_free_path_along_worst_axis_1e-16_ohm_m2": 52.7}, "ground_state": {"method": "r²SCAN", "program": "dft", "energy_above_hull_meV_per_atom": 70, "magnetic_order": "none"}, "notes_on_the_results": {"notes": ["The plasma frequency is 4.38 eV along a, 3.71 along b and 2.01 along c, with a root mean square of 3.51. On their own k-mesh, these sums have 0.39 states per eV and atom at the Fermi level.", "The resistivity times λ is 11.7 × 10⁻¹⁶ Ω m² along a, 17.8 along b and 52.7 along c, with a harmonic mean of 18.7.", "The remaining notes are on the crystal's structure and ground state.", "The crystal lies 70 meV per atom above another structure of this formula, one from the Materials Project in space group Immm too but with its atoms arranged differently."]}, "run_times": {"this_property": ["r²SCAN single point with band energies, 3 runs (11 atoms, 288 k-points): from 9 s (bands at 206 k-points) to 19 s (bands at 320 k-points) on 16 vCPUs, summing to 40 s.", "BoltzTraP2, band interpolation and Boltzmann transport, 2 runs (11 atoms, 7 bands): 4 s (103 irreducible k-points) and 9 s (206 irreducible k-points) on 4 vCPUs (AMD EPYC).", "Together these used 12 vCPU-minutes."]}}